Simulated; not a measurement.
{"formula": "Ca2CdTeO6", "space_group": "P2_1/c", "property": "phonon spectrum", "method": {"name": "harmonic phonons by finite displacements in r²SCAN", "program": "The DFT code for the forces and phonopy 4.13 for the interpolation, with our own scripts for the force constants and sums", "known_error": "In our tests of r²SCAN on insulators without moments, the highest optical frequency at Γ, without any longitudinal shift, was typically 1.3% from the measured one (91 crystals) and the entropy at 298 K 1.2% (62), with nine in ten within about 6 and 4%, but one soft polar mode was 30% too low."}, "notes": ["The force constants are from frozen waves at 8 distinct wavevectors, on a superlattice that is at least 11 Å across.", "The LO–TO splitting is from Born charges and ε∞ found by perturbation theory with r²SCAN.", "The optical frequencies at Γ are without the shift of the longitudinal modes.", "The sums over the modes are given whether or not the crystal survives to each temperature, and leave out anharmonicity and thermal expansion.", "An instability between the calculated wavevectors could be missed, as could a weak one to a uniform strain.", "The Debye temperature is that of a Debye spectrum with the same mean frequency, and can lie far from the usual one, which rests on the sound waves.", "The dispersion's lines are in the reciprocal axes of the conventional cell, and run from Γ up to the wave that doubles the primitive cell. A point with * is interpolated, which is least sure for the lowest branches, and can make a real mode imaginary. At ζ = 0 the longitudinal modes have their shift for that direction.", "Wavevectors q are in the reciprocal axes of the conventional cell.", "The values leave out spin–orbit coupling.", "The remaining notes are on the crystal's structure and ground state.", "The gap in r²SCAN is typically 20 to 30% too narrow, by our tests."], "values": {"has_imaginary_modes": false, "highest_frequency_cm-1": 728, "optical_frequencies_at_gamma_cm-1": [87, 94, 99, 120, 121, 122, 131, 145, 147, 156, 165, 169, 174, 190, 190, 191, 203, 213, 220, 220, 238, 251, 258, 259, 262, 281, 283, 296, 300, 314, 340, 348, 360, 387, 394, 402, 411, 417, 435, 440, 451, 452, 456, 465, 477, 552, 560, 568, 616, 620, 628, 632, 652, 653, 667, 702, 707], "highest_longitudinal_frequency_at_gamma_cm-1": 728, "frequencies_at_zone_boundary_cm-1": {"q = (1/2, 0, 0)": [49, 77, 81, 92, 94, 108, 110, 112, 115, 131, 138, 144, 150, 152, 164, 178, 187, 192, 203, 204, 220, 221, 227, 241, 243, 247, 248, 268, 275, 288, 296, 307, 321, 334, 343, 356, 402, 407, 408, 411, 415, 420, 435, 444, 484, 484, 484, 501, 586, 589, 597, 600, 603, 605, 610, 613, 707, 709, 710, 717], "q = (0, 0, 1/2)": [62, 62, 70, 70, 95, 95, 116, 116, 133, 133, 145, 145, 157, 157, 176, 176, 180, 180, 205, 205, 226, 226, 237, 237, 255, 255, 261, 261, 288, 288, 292, 292, 329, 329, 353, 353, 398, 398, 413, 413, 436, 436, 455, 455, 457, 457, 477, 477, 561, 561, 588, 588, 622, 622, 649, 649, 697, 697, 706, 706], "q = (0, 1/2, 1/2)": [73, 73, 84, 84, 101, 101, 102, 102, 116, 116, 149, 149, 157, 157, 184, 184, 194, 194, 210, 210, 214, 214, 224, 224, 235, 235, 269, 269, 285, 285, 292, 292, 344, 344, 358, 358, 395, 395, 415, 415, 418, 418, 444, 444, 474, 474, 481, 481, 587, 587, 601, 601, 607, 607, 622, 622, 706, 706, 715, 715], "q = (1/2, 1/2, 0)": [73, 73, 96, 96, 104, 104, 114, 114, 127, 127, 132, 132, 144, 144, 162, 162, 183, 183, 204, 204, 207, 207, 222, 222, 243, 243, 260, 260, 288, 288, 316, 316, 348, 348, 355, 355, 398, 398, 407, 407, 432, 432, 439, 439, 474, 474, 486, 486, 586, 586, 593, 593, 630, 630, 651, 651, 685, 685, 705, 705], "q = (0, 1/2, 0)": [75, 75, 86, 86, 105, 105, 121, 121, 132, 132, 137, 137, 147, 147, 163, 163, 186, 186, 200, 200, 211, 211, 232, 232, 248, 248, 269, 269, 281, 281, 296, 296, 346, 346, 357, 357, 394, 394, 416, 416, 429, 429, 439, 439, 465, 465, 486, 486, 577, 577, 605, 605, 620, 620, 629, 629, 703, 703, 711, 711], "q = (1/2, 0, 1/2)": [80, 80, 87, 87, 95, 95, 104, 104, 125, 125, 136, 136, 151, 151, 176, 176, 184, 184, 209, 209, 218, 218, 228, 228, 249, 249, 260, 260, 280, 280, 312, 312, 323, 323, 351, 351, 403, 403, 407, 407, 421, 421, 436, 436, 476, 476, 503, 503, 584, 584, 594, 594, 604, 604, 628, 628, 706, 706, 710, 710], "q = (1/2, 1/2, 1/2)": [84, 84, 90, 90, 98, 98, 111, 111, 117, 117, 133, 133, 154, 154, 174, 174, 179, 179, 190, 190, 215, 215, 220, 220, 246, 246, 247, 247, 301, 301, 304, 304, 342, 342, 363, 363, 400, 400, 415, 415, 432, 432, 437, 437, 467, 467, 490, 490, 566, 566, 620, 620, 633, 633, 654, 654, 674, 674, 703, 703]}, "dispersion_cm-1": {"(ζ, 0, 0)": {"ζ = 0": [0, 0, 0, 87, 98, 99, 120, 121, 122, 131, 145, 151, 156, 165, 169, 177, 190, 190, 191, 213, 220, 220, 238, 248, 251, 258, 262, 266, 281, 283, 296, 300, 314, 340, 348, 360, 387, 397, 402, 417, 435, 440, 451, 451, 456, 465, 477, 510, 552, 560, 568, 620, 622, 628, 632, 653, 667, 702, 707, 727], "ζ = 1/4*": [55, 59, 75, 90, 97, 105, 112, 114, 121, 131, 132, 146, 155, 155, 165, 165, 189, 191, 196, 205, 217, 217, 244, 244, 245, 254, 263, 266, 280, 283, 301, 302, 322, 332, 348, 357, 394, 400, 408, 413, 425, 426, 439, 444, 468, 477, 484, 508, 567, 574, 576, 613, 616, 618, 621, 631, 692, 704, 708, 723], "ζ = 1/2": [49, 77, 81, 92, 94, 108, 110, 112, 115, 131, 138, 144, 150, 152, 164, 178, 187, 192, 203, 204, 220, 221, 227, 241, 243, 247, 248, 268, 275, 288, 296, 307, 321, 334, 343, 356, 402, 407, 408, 411, 415, 420, 435, 444, 484, 484, 484, 501, 586, 589, 597, 600, 603, 605, 610, 613, 707, 709, 710, 717]}, "(0, ζ, 0)": {"ζ = 0": [0, 0, 0, 90, 94, 101, 121, 121, 122, 131, 145, 147, 156, 165, 174, 178, 190, 190, 191, 203, 213, 220, 222, 251, 258, 259, 261, 262, 283, 285, 296, 300, 314, 340, 352, 360, 394, 402, 411, 417, 425, 435, 451, 452, 456, 462, 465, 499, 552, 560, 568, 616, 628, 632, 652, 652, 667, 702, 707, 725], "ζ = 1/4*": [43, 51, 88, 91, 98, 102, 107, 122, 130, 131, 142, 144, 149, 157, 161, 165, 174, 196, 201, 205, 213, 218, 231, 234, 250, 254, 264, 274, 276, 285, 294, 301, 331, 345, 354, 356, 395, 399, 412, 422, 422, 436, 443, 443, 460, 466, 474, 495, 560, 574, 582, 603, 627, 631, 637, 643, 687, 704, 707, 722], "ζ = 1/2": [75, 75, 86, 86, 105, 105, 121, 121, 132, 132, 137, 137, 147, 147, 163, 163, 186, 186, 200, 200, 211, 211, 232, 232, 248, 248, 269, 269, 281, 281, 296, 296, 346, 346, 357, 357, 394, 394, 416, 416, 429, 429, 439, 439, 465, 465, 486, 486, 577, 577, 605, 605, 620, 620, 629, 629, 703, 703, 711, 711]}, "(0, 0, ζ)": {"ζ = 0": [0, 0, 0, 87, 99, 103, 120, 122, 131, 132, 145, 147, 156, 166, 169, 190, 190, 191, 197, 213, 220, 220, 238, 243, 251, 258, 259, 262, 281, 283, 296, 300, 314, 340, 348, 362, 387, 402, 410, 417, 435, 440, 449, 451, 456, 465, 477, 478, 552, 560, 568, 620, 623, 632, 648, 653, 667, 702, 707, 713], "ζ = 1/4*": [33, 37, 61, 83, 89, 93, 117, 125, 128, 139, 142, 152, 159, 164, 168, 175, 185, 189, 198, 212, 217, 225, 238, 248, 251, 255, 260, 261, 284, 285, 293, 299, 319, 337, 350, 359, 390, 402, 411, 416, 435, 439, 451, 453, 456, 462, 477, 478, 555, 566, 566, 615, 621, 623, 648, 650, 681, 704, 707, 709], "ζ = 1/2": [62, 62, 70, 70, 95, 95, 116, 116, 133, 133, 145, 145, 157, 157, 176, 176, 180, 180, 205, 205, 226, 226, 237, 237, 255, 255, 261, 261, 288, 288, 292, 292, 329, 329, 353, 353, 398, 398, 413, 413, 436, 436, 455, 455, 457, 457, 477, 477, 561, 561, 588, 588, 622, 622, 649, 649, 697, 697, 706, 706]}}, "density_of_states": {"bin_width_cm-1": 40, "percent_of_modes": [0, 3, 10, 10, 8, 9, 7, 6, 6, 2, 9, 5, 3, 0, 5, 7, 1, 6, 0]}, "mean_frequency_cm-1": 335, "mean_frequency_by_element_cm-1": {"Ca": 213, "Cd": 135, "Te": 259, "O": 422}, "debye_temperature_of_the_mean_frequency_K": 642, "widest_gap_cm-1": 37, "branch_groups": [{"branches": 36, "range_cm-1": [0, 363], "kinetic_energy_percent": {"O": 39, "Ca": 32, "Cd": 16, "Te": 12}}, {"branches": 12, "range_cm-1": [387, 515], "kinetic_energy_percent": {"O": 88}}, {"branches": 8, "range_cm-1": [552, 654], "kinetic_energy_percent": {"O": 94}}, {"branches": 4, "range_cm-1": [667, 728], "kinetic_energy_percent": {"O": 94}}], "zero_point_energy_meV_per_atom": 62.3, "vibrational_free_energy_meV_per_atom": {"50 K": 62, "100 K": 60, "200 K": 50, "298 K": 33, "600 K": -59, "1000 K": -236}, "vibrational_entropy_J_per_K_mol_atoms": {"50 K": 1.4, "100 K": 5.4, "200 K": 13.8, "298 K": 20.9, "600 K": 36.1, "1000 K": 48.3}, "isochoric_heat_capacity_J_per_K_mol_atoms": {"50 K": 3.3, "100 K": 8.6, "200 K": 15.9, "298 K": 19.6, "600 K": 23.3, "1000 K": 24.3}, "isochoric_specific_heat_at_298_K_J_per_g_K": 0.471, "mean_on_site_force_constant_N_per_m": {"Ca": 125, "Cd": 149, "Te": 737, "O": 199}, "rms_displacement_along_one_axis_at_298_K_Å": {"Ca": 0.087, "Cd": 0.079, "Te": 0.058, "O": 0.092}, "rms_displacement_along_one_axis_at_0_K_Å": {"Ca": 0.049, "Cd": 0.037, "Te": 0.028, "O": 0.059}, "rms_displacement_by_axis_at_298_K_Å": {"Ca": {"a": 0.087, "b": 0.08, "c": 0.095}, "Cd": {"a": 0.081, "b": 0.074, "c": 0.077}, "Te": {"a": 0.059, "b": 0.056, "c": 0.059}, "O": {"a": 0.092, "b": 0.089, "c": 0.096}}}, "structure": {"cell": {"a": 5.541, "b": 5.798, "c": 9.644, "beta": 124.38}, "sites": [["Ca", "4e", 0.2279, 0.058, 0.7452], ["Cd", "2a", 0, 0, 0], ["Te", "2d", 0.5, 0, 0.5], ["O", "4e", 0.1656, 0.1772, 0.4503], ["O", "4e", 0.2608, 0.7247, 0.4296], ["O", "4e", 0.3885, 0.0547, 0.2733]], "relaxed_in": "r²SCAN", "starting_structure": "a calculated one from the Open Quantum Materials Database"}, "ground_state": {"method": "r²SCAN", "program": "dft", "energy_above_hull_meV_per_atom": 0, "magnetic_order": "none"}, "notes_on_the_results": {"notes": ["The zone's boundary is listed only where a wave doubles the cell. The softest mode there has 48% of its kinetic energy on Cd, 35% on O and 16% on Ca."]}, "run_times": {"this_property": ["r²SCAN single point (20 atoms, 64 k-points): 23 s on 4 vCPUs (AMD EPYC).", "r²SCAN single point, 144 runs: from 6 s (20 atoms, 64 k-points) to 30 s (40 atoms, 32 k-points) on 16 vCPUs, summing to 44 min.", "r²SCAN DFPT permittivity and Born charges with their ground state (20 atoms, 60 k-points, further k-points of its own for the field's response): 26 s on 16 vCPUs (AMD EPYC).", "phonopy, phonon spectrum and thermal properties from given force constants (20 atoms): 8 s on 4 vCPUs (AMD EPYC).", "phonopy, phonon density of states from given force constants (20 atoms): 4 s on 4 vCPUs (AMD EPYC).", "phonopy, phonon dispersion from given force constants (20 atoms): 2 s on 4 vCPUs (AMD EPYC).", "Together these used 12 vCPU-hours."]}}